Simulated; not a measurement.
{"material": "amorphous As₁₃Te₈₇", "family": "selector and phase-change alloys", "design": {"base": "Te", "second": "As", "second_percent": 13, "third": null, "third_percent": 0, "fourth": null, "fourth_percent": 0}, "nominal_atomic_percent": {"As": 13.0, "Te": 87.0}, "method": "One cell of this glass. A learned potential (a NEP) made a melt of about 100 atoms at 1400 K. The DFT code then cooled it on r²SCAN+rVV10's own forces, from 1200 to 300 K at 14 K/ps under 0.3 GPa, at Γ, with large-core PAW datasets, a cutoff of 300 eV, a smearing of 0.15 eV, steps of 12 fs and a loose convergence of the electrons. It then relaxed the atoms and the volume at 0 K, with its usual datasets. One cell's values scatter about the glass's. The load was chosen to bring six trial glasses near their measured densities when a learned potential cooled them. So fast a quench leaves more disorder than a real glass has, and the composition may really crystallise or unmix. The DFT code calculated the cells in r²SCAN+rVV10 at Γ, without spin. A cell counts as relaxed if no force is over 0.15 eV/Å. A learned potential proposes how the ions follow a strain or a field, and directions in which it slides are pinned. That can leave one cell's modulus a fifth too high. The moduli are Voigt's averages, an upper bound. Neighbours are counted within 0.4 Å of the sum of their covalent radii but not across four-membered rings, and their means are over the atoms. The mean bond length averages each kind of bond's median. The formation energy is from the elements' crystals, in the same build and at the same cutoff but on their own k-meshes, with no correction. The electrons' responses are plain r²SCAN's. ε∞ and the Born charges are by perturbation theory, on a shifted 2×2×2 mesh. The spectrum is the DFT code's, of independent electrons on a 2×2×2 mesh, with the empty bands raised by HSE06's shift. Tauc's line is fitted where α is 100,000 to 400,000 per cm. The index is at 1550 nm, from that spectrum alone. The index leaves out the defects' absorption, below the Tauc gap or under 0.25 eV in r²SCAN. From that cut up to the foot of the range of Tauc's fit, or to 0.2 eV above the cut if that is higher, ε₂ is capped by a curve of Tauc's form, (1 − cut/E)², which is scaled to meet the spectrum there, so that ε₂ falls to zero with no step. That shape is a choice. The cut, and the share of ε₂ that the cap keeps, are the whole glass's. A nearly gapless cell's index can be a fifth from the others'. In plain r²SCAN this cell's gap is 0.65 eV at Γ, but 0.52 eV on the spectrum's mesh, so a gap at Γ overstates its band gap.", "check_against_measurements": "None of these values has been checked against measurements.", "atoms_in_the_cell": {"As": 14, "Te": 90}, "density_g_per_cm3": 5.444, "youngs_modulus_gpa": null, "mean_coordination": 2.25, "mean_bond_length_angstrom": 2.751, "formation_energy_ev_per_atom": 0.118, "static_dielectric_constant": 26.921, "refractive_index": 4.268, "tauc_gap_ev": 0.746, "bulk_modulus_gpa": null, "shear_modulus_gpa": null, "electronic_dielectric_constant": 16.019, "hse06_gap_between_levels_at_gamma_ev": 0.972, "failures": [], "structure_relaxed_by_dft": {"cubic_cell_side_angstrom": 15.636, "positions_angstrom": {"As": [[12.23, 1.34, 11.964], [11.243, 8.458, 14.666], [10.68, 12.446, 4.387], [3.16, 11.765, 2.562], [12.567, 11.292, 3.209], [4.231, 1.477, 12.97], [10.544, 4.079, 9.537], [7.941, 0.617, 12.714], [4.244, 11.127, 12.332], [11.626, 14.603, 12.2], [14.305, 8.933, 1.283], [11.643, 13.778, 6.275], [11.077, 11.451, 12.26], [7.521, 13.316, 6.645]], "Te": [[11.167, 12.309, 8.425], [3.911, 4.916, 12.35], [14.098, 2.138, 6.212], [9.313, 5.164, 3.758], [8.835, 9.216, 15.477], [13.066, 1.524, 0.647], [6.489, 8.941, 6.118], [8.225, 14.743, 2.846], [8.517, 1.673, 1.697], [3.784, 14.331, 5.83], [15.168, 12.474, 7.422], [8.199, 12.884, 0.723], [2.06, 10.509, 13.666], [8.523, 4.611, 11.115], [7.48, 3.092, 3.973], [1.061, 8.126, 6.928], [10.633, 2.25, 13.867], [14.288, 11.215, 13.728], [6.574, 9.527, 3.154], [1.992, 0.908, 14.304], [0.391, 8.446, 9.639], [3.286, 2.227, 3.094], [5.34, 9.793, 0.437], [10.827, 5.935, 13.799], [11.182, 8.501, 5.664], [5.734, 0.564, 5.186], [13.65, 9.749, 5.022], [13.595, 9.709, 9.42], [6.821, 5.595, 14.241], [6.365, 13.937, 8.956], [2.374, 8.304, 1.107], [2.861, 4.201, 6.425], [1.31, 10.447, 3.933], [6.018, 6.838, 2.602], [2.174, 13.279, 14.182], [0.069, 6.826, 1.857], [5.953, 11.129, 9.212], [9.413, 15.142, 6.471], [12.484, 6.512, 7.041], [6.95, 4.863, 7.094], [9.463, 3.458, 7.225], [2.576, 3.176, 9.035], [14.854, 1.207, 2.782], [5.84, 1.776, 15.092], [3.34, 10.783, 9.927], [9.184, 14.62, 10.887], [15.561, 13.863, 11.794], [0.22, 13.195, 0.735], [4.126, 6.23, 9.898], [15.496, 4.128, 13.423], [14.079, 13.449, 3.324], [10.762, 1.505, 9.766], [12.614, 4.196, 1.32], [3.958, 0.104, 1.408], [1.948, 14.12, 2.798], [8.906, 11.159, 7.319], [15.063, 5.239, 9.278], [0.402, 1.029, 12.039], [11.739, 7.665, 9.546], [14.128, 2.614, 8.89], [14.43, 8.497, 14.312], [9.638, 15.414, 14.773], [0.681, 14.85, 8.237], [13.708, 5.37, 11.722], [5.65, 8.922, 12.893], [12.116, 7.549, 1.778], [11.763, 11.685, 14.794], [6.461, 1.692, 7.861], [0.879, 0.699, 5.944], [10.213, 8.937, 12.201], [13.309, 14.343, 10.134], [5.228, 4.335, 0.431], [1.848, 6.023, 13.819], [0.984, 3.233, 1.976], [3.458, 7.119, 3.501], [0.397, 5.543, 6.147], [1.9, 11.395, 6.486], [9.73, 8.927, 2.522], [5.49, 12.525, 15.616], [3.94, 0.804, 8.79], [8.58, 12.051, 11.998], [11.79, 4.014, 3.962], [4.971, 12.152, 4.449], [4.546, 6.709, 6.51], [6.286, 7.922, 10.393], [5.652, 14.835, 12.843], [6.679, 2.627, 10.762], [9.123, 5.167, 0.185], [11.299, 14.436, 2.782], [8.363, 7.332, 7.287]]}}, "notes_on_the_results": {"why_null": "Values of youngs_modulus_gpa, bulk_modulus_gpa and shear_modulus_gpa that aren't known to be sound are left out."}, "run_times": ["melt and quench on a learned NEP in LAMMPS, and an anneal on PET-MAD-S 1.6, of which only 4 hot melts are used here, 6 runs (97 to 104 atoms): 814 to 1,129 s each on 4 vCPUs (Intel Xeon).", "r²SCAN+rVV10 dynamics in the DFT code, for one of a quench's four stages, 16 runs (97 to 104 atoms): 1,786 to 5,974 s each on 16 vCPUs (AMD EPYC, Intel Xeon).", "r²SCAN+rVV10 relaxation, 4 runs (97 to 104 atoms): 235 to 538 s each on 8 vCPUs (AMD EPYC, Intel Xeon).", "r²SCAN+rVV10 elastic constants in the DFT code, with the ions' moves proposed by the learned potential PET-MAD-S 1.6, 4 runs (97 to 104 atoms): 260 to 728 s each on 16 vCPUs (Intel Xeon).", "r²SCAN optical spectrum and HSE06 levels in the DFT code, 4 runs (97 to 104 atoms): 126 to 533 s each on 16 vCPUs (AMD EPYC, Intel Xeon).", "r²SCAN response to a field in the DFT code, with no result as it ran out of memory: 107 s on 16 vCPUs (AMD EPYC).", "r²SCAN response to a field in the DFT code (104 atoms): 835 s on 32 vCPUs (Intel Xeon).", "r²SCAN+rVV10 force constants in the DFT code, along moves proposed by the learned potential PET-MAD-S 1.6, 2 runs (97 to 104 atoms): 173 to 189 s each on 16 vCPUs (AMD EPYC).", "r²SCAN response to a field in the DFT code (97 atoms): 492 s on 16 vCPUs (AMD EPYC)."]}